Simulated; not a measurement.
{"formula": "Zr5Cu4Al", "space_group": "P4/mmm", "property": "magnetic moments under pressure", "method": {"name": "r²SCAN, from cells of slightly less and more volume with the shape and atoms relaxed, at 0 K", "program": "dft", "known_error": "In our tests of r²SCAN on three strongly magnetic metals, the net moment's fall with pressure was within 12% of the measured one in two of them, but three times too small in YFe₂, and in 29 crystals whose d ln m/d ln V was 1 or more, another meta-GGA found no magnetic order in half, and typically differed by a factor of two in the rest."}, "notes": ["The remaining notes are on the crystal's structure and ground state.", "r²SCAN can give a metal moments that are too large, or that the real one lacks, and can choose the wrong order."], "caution": "The crystal's structure or ground state is in some doubt; see the notes after the results.", "structure": {"cell": {"a": 3.206, "c": 17.232}, "sites": [["Zr", "1a", 0, 0, 0], ["Zr", "2g", 0, 0, 0.1937], ["Zr", "2g", 0, 0, 0.3891], ["Cu", "2h", 0.5, 0.5, 0.0985], ["Cu", "2h", 0.5, 0.5, 0.2875], ["Al", "1d", 0.5, 0.5, 0.5]], "relaxed_in": "r²SCAN", "starting_structure": "a calculated one from the Alexandria database"}, "values": {"log_moment_slope_with_log_volume": 1.13, "hydrostatic_bulk_modulus_GPa": 121}, "ground_state": {"method": "r²SCAN", "program": "dft", "energy_above_hull_meV_per_atom": 63, "magnetic_order": "ferromagnetic", "kind_of_order_is_decided_in_this_method": false}, "notes_on_the_results": {"notes": ["With 2% less and more volume (steps of 0.02 in ln V), and the shape and atoms relaxed, in the same magnetic order, the pressure changes by +2.51 and −2.32 GPa, which is a bulk modulus of 121 GPa. Each 1% of volume changes a by 0.35% and c by 0.30%.", "The integral of the spin density's size, which is 0.24 μB per atom, changes by −2.24% when squeezed and by +2.28% when stretched, so d ln m/d ln V is 1.13. The net moment changes by −0.049 and +0.051 μB per formula unit.", "The remaining notes are on the crystal's structure and ground state.", "The magnetic order is undecided, since the lowest states are too close to rank with confidence."]}, "run_times": {"this_property": ["r²SCAN relaxation in a fixed cell, 5 runs (10 atoms, 484 k-points, spin-polarised): from 13 s (1 step) to 30 s (2 steps) on 16 vCPUs, summing to 93 s."]}}